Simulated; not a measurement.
{"property": "how strain changes a hop's barrier", "host": "bixbyite Y2O3", "formula": "Y2O3", "defect": "Al on a site of Y paired with a vacancy of Y", "symbol": "Al_Y–v_Y", "method": "Plane-wave PAW DFT in our DFT code, in a supercell of 160 sites with one k-point away from Γ, Gaussian smearing of 0.01 eV and no symmetry, at 0 K and without vibrations, dispersion or spin–orbit coupling. The starts are the lowest form and the highest saddle of the lowest path for long-range travel that a search with elastic bands had found in r²SCAN, without strain and with an older build. That path keeps the vacancy within 5.2 Å of the guest. r²SCAN relaxed the atoms to 0.005 eV/Å without strain, and to 0.01 at each strain of the series. The saddle, to twice those forces, came from a minimum-mode search that tested its curvature and order once but not its ends, and was mostly followed by relaxations across that mode and our own Newton steps along it. HSE06 and PBEsol each moved the atoms again, without strain. Each method has its own lattice and elastic constants, and its cutoff's middle is 570 eV in r²SCAN, 510 eV in HSE06 and 510 eV in PBEsol. Each relaxed cell was searched for lower electronic states. A strained one starts from the unstrained structure and magnetic order, so another form may come lower under strain. Dipoles come from the stress less the perfect supercell's, averaged over the defect's own symmetry. Charged formation energies have Kumagai and Oba's correction, with r²SCAN's static permittivity and its slope in the strain. Their dipoles take the band edge's own slope, in place of the program's estimated offset. A barrier is a plain difference of energies.", "known_error": "This kind missed its check against measurements. The main methods missed five measured migration volumes, all small, by 93% of their mean size on average. Only one was in a host with a gap, germanium, where r²SCAN has the right sign but over twice the size. No saddle's anisotropy was checked. A migration volume can depend on the supercell's size, mostly in oxides and Ge. In r²SCAN a larger supercell changed 13 of 77 migration volumes by over 10% and 0.5 Å³, with a median of 19% among those. Ten of them were among the 32 in oxides, and two among the five in Ge.", "definitions": "Strain and stress are positive in tension. The conventional cell's a lies along x and its b in the plane of x and y, and tensors are listed as xx, yy, zz, yz, xz and xy. The elastic dipole is minus the formation energy's slope in the strain, with the atoms' chemical potentials fixed. The relaxation volume is that energy's slope in the pressure, where 1 Å³ is 6.24 meV/GPa. It's the crystal's change of volume at a fixed number of sites. An atom's listed neighbours are only its nearest, and may leave out bonds that are over about a tenth longer. So these volumes and the series leave out the new site that a vacancy's atom may take elsewhere, which its formation volume and enthalpy would include. A charged defect's values depend on where its electrons go, and have the Fermi level tied to the valence band's top unless they name the conduction band. Where a strain splits either edge, dipoles and slopes take its mean. The barrier is the saddle's energy over the lowest form's, which needn't lie beside it, and leaves out the defect's formation. The migration dipole is the saddle's less the mean over the lowest form's orientations, and a positive migration volume means that pressure raises the barrier. Under biaxial strain the crystal is a film on the named plane with a free face, and under uniaxial stress a bar along the named direction with free sides, both by linear elasticity. Planes or directions that are alike in r²SCAN are listed apart where another method tells them apart. They may be alike only by chance. Otherwise that method's state has less symmetry, or a slight distortion was averaged away in r²SCAN, and then which of them is singled out is arbitrary. Slopes are for the printed orientation under each equivalent plane or direction. The series takes at each sign the one that lowers the energy most, as if the defect could turn, and does so for the form and the saddle separately, so it gives the easiest copy of this hop, which needn't be enough for long-range travel. The barrier's slopes hold only while a strain splits the lowest form's orientations by less than kT.", "notes": ["Another saddle on the path lay within 0.15 eV of this one, and could become the highest under strain.", "Another form lay within 0.15 eV of the lowest, and could fall below it under strain.", "This charge needn't be the stable one at a given Fermi level.", "In r²SCAN the correction for the charge's images gives +3 Å³ of the relaxation volume of the lowest form, which is less sure for that."], "host_crystal": {"space_group": "Ia-3", "a_b_c_Å": {"r²SCAN": [10.609, 10.609, 10.609], "HSE06": [10.587, 10.587, 10.587], "PBEsol": [10.544, 10.544, 10.544]}, "volume_per_atom_Å3": {"r²SCAN": 14.93, "HSE06": 14.83, "PBEsol": 14.65}, "bulk_modulus_GPa": {"r²SCAN": 149, "HSE06": 149, "PBEsol": 149}, "elastic_constants_in_r²SCAN_GPa": {"C11": 223, "C12": 112, "C44": 75}, "band_gap_eV": {"r²SCAN": 4.67, "HSE06": 5.69, "PBEsol": 4.12}, "gap_under_pressure_meV_per_GPa": {"r²SCAN": 27.2, "HSE06": 28.9, "PBEsol": 25.6}}, "lowest_form": {"charge": -3, "net_spin_μB": 0, "structure_in_r²SCAN": {"point_group_within_0.1_Å": "1", "in_words": "One Al has 4 O at 1.77 to 1.88 Å, and lies 0.51 Å from a site of Y, which in the perfect crystal has 6 neighbours at a mean 2.28 Å. A site of Y, which in the perfect crystal has 6 neighbours at a mean 2.28 Å, is empty, with 6 O at 2.51 to 2.90 Å from its middle. The host's other largest moves are O by 0.73 Å, O by 0.69 Å, O by 0.48 Å and O by 0.38 Å.", "nearest_atoms_Å": ["Al 1.16 -0.02 -1.34", "O 0.33 -1.44 -0.69", "O 0.33 0.87 -2.70", "O 0.71 1.37 -0.22", "O 2.53 -0.78 -2.37", "O -2.78 1.21 -0.15", "O 0.52 -1.21 2.85", "O -2.43 1.53 3.06", "O -2.71 -1.70 2.62", "O 3.52 1.54 0.04"]}, "Bader_charges_and_volumes_in_r²SCAN": "Al +2.56 e and 4.0 Å³; the perfect host's O -1.47 e and 16.2 Å³; the perfect host's Y +2.21 e and 12.9 Å³", "elastic_dipole_eV": {"r²SCAN": [7.1, 0.0, 5.1, -0.4, 6.6, 8.3], "HSE06": [7.9, 0.8, 6.1, -0.4, 6.8, 8.3], "PBEsol": [6.8, 0.5, 4.9, -0.2, 5.9, 7.7]}, "relaxation_volume_Å3": {"r²SCAN": 4.4, "HSE06": 5.3, "PBEsol": 4.4}, "relaxation_volume_with_the_Fermi_level_at_the_conduction_band_Å3": {"r²SCAN": -8.7, "HSE06": -8.6, "PBEsol": -7.9}}, "saddle": {"charge": -3, "net_spin_μB": 0, "structure_in_r²SCAN": {"point_group_within_0.1_Å": "1", "in_words": "One Al has 3 O at 1.79 to 1.82 Å and 1 O at 2.02 Å, and lies 0.57 Å from a site of Y, which in the perfect crystal has 6 neighbours at a mean 2.28 Å. One O has 1 Al at 1.79 Å and 2 Y at 2.17 to 2.19 Å, and lies 0.88 Å from a site of O, which in the perfect crystal has 4 neighbours at a mean 2.28 Å. One Y lies between the sites, with 4 O at 2.05 to 2.21 Å and 1 Al at 2.72 Å. A site of Y, which in the perfect crystal has 6 neighbours at a mean 2.28 Å, is empty, with 5 O at 2.42 to 2.56 Å and 1 O at 2.96 Å from its middle. A site of Y, which in the perfect crystal has 6 neighbours at a mean 2.28 Å, is empty, with 5 O at 2.36 to 2.69 Å and 1 O at 2.90 Å from its middle. The host's other largest moves are O by 0.67 Å, O by 0.55 Å, O by 0.51 Å and O by 0.36 Å.", "nearest_atoms_Å": ["Y 0.17 0.26 0.80", "O -0.32 -0.33 -1.25", "Al 0.99 0.79 -1.74", "O 2.14 0.03 -2.89", "O 0.11 1.91 -2.86", "O 2.11 0.03 -0.24", "O -0.06 -0.16 2.80", "Y -1.54 -2.08 -1.64", "O 0.18 2.21 -0.18", "O 2.44 -2.89 2.19", "O -3.12 2.11 -0.39", "O -2.77 2.45 2.75", "O -0.25 -3.45 -0.45", "O -3.05 -0.73 2.32", "O -0.74 -3.14 2.81", "O 3.10 2.64 -0.17"]}, "Bader_charges_and_volumes_in_r²SCAN": "Al +2.56 e and 3.9 Å³; O -1.57 e and 17.6 Å³; Y +2.18 e and 16.2 Å³", "elastic_dipole_eV": {"r²SCAN": [5.9, 7.6, 16.8, 2.0, 1.0, 9.2], "HSE06": [9.1, 9.6, 19.8, 1.4, 0.4, 9.5], "PBEsol": [6.6, 9.3, 17.6, 2.0, 0.3, 8.4]}, "relaxation_volume_Å3": {"r²SCAN": 10.8, "HSE06": 13.8, "PBEsol": 12.1}, "relaxation_volume_with_the_Fermi_level_at_the_conduction_band_Å3": {"r²SCAN": -2.2, "HSE06": -0.1, "PBEsol": -0.2}}, "hop": {"largest_moves_between_its_ends": "Y by (-2.1, 2.4, 0.0) Å, O by (-0.3, 0.6, -0.6) Å and O by (-0.5, 0.3, 0.7) Å", "barrier_eV": {"r²SCAN": 2.24, "HSE06": 2.17, "PBEsol": 2.12}, "migration_dipole_eV": {"r²SCAN": [1.9, 3.6, 12.8, 2.0, 1.0, 9.2], "HSE06": [4.2, 4.8, 14.9, 1.4, 0.4, 9.5], "PBEsol": [2.7, 5.3, 13.7, 2.0, 0.3, 8.4]}, "migration_volume_Å3": {"r²SCAN": 6.6, "HSE06": 8.6, "PBEsol": 7.8}, "slopes_of_the_barrier": {"meV_per_%_of_biaxial_strain": {"(0 0 1)": {"r²SCAN": 74, "HSE06": 56, "PBEsol": 60}, "(0 1 0)": {"r²SCAN": -111, "HSE06": -145, "PBEsol": -109}, "(1 0 0)": {"r²SCAN": -145, "HSE06": -156, "PBEsol": -163}}, "meV_per_%_of_strain_under_uniaxial_stress": {"[1 1 0]": {"r²SCAN": -80, "HSE06": -91, "PBEsol": -76}, "[1 -1 0]": {"r²SCAN": 140, "HSE06": 137, "PBEsol": 124}, "[1 0 -1]": {"r²SCAN": -33, "HSE06": -53, "PBEsol": -40}, "[1 0 1]": {"r²SCAN": -56, "HSE06": -63, "PBEsol": -47}, "[0 1 -1]": {"r²SCAN": -34, "HSE06": -46, "PBEsol": -41}, "[0 1 1]": {"r²SCAN": -83, "HSE06": -79, "PBEsol": -90}}}, "classical_rates_with_an_assumed_prefactor_of_1e13_per_s": {"at_400_°C": {"log10_of_hops_per_s": {"r²SCAN": -3.8, "HSE06": -3.3, "PBEsol": -2.9}, "factor_at_1_GPa_of_pressure": {"r²SCAN": 0.49, "HSE06": 0.4, "PBEsol": 0.43}, "range_of_the_methods_in_decades": 0.9}}}, "agreement_of_the_methods": "Each of the defect's volumes and slopes has 3 methods. Of the 14 that aren't close to zero, they agree on every sign, and their range is a median 22% of the largest size. A repeat with r²SCAN in VASP gave no value of the migration volume. Its relaxation didn't finish.", "series_in_r²SCAN": {"hydrostatic_pressure": {"volume_change_%": [-1.5, 0.0, 1.5], "pressure_GPa": [2.31, 0.0, -2.16], "lowest_form": {"mean_distance_from_Al_to_its_4_nearest_O_Å": [1.821, 1.826, 1.831], "mean_distance_from_an_empty_site_of_Y_to_its_neighbours_Å": [2.645, 2.675, 2.704]}, "saddle": {"mean_distance_from_Al_to_its_3_nearest_O_Å": [1.811, 1.8, 1.803], "mean_distance_from_an_empty_site_of_Y_to_its_neighbours_less_any_that_has_left_its_site_Å": [2.551, 2.584, 2.614]}, "barrier_eV": [2.303, 2.24, 2.129]}, "biaxial_strain_on_(0 0 1)_unless_another_is_named": {"strain_%": [-2.0, -1.0, 0.0, 1.0, 2.0], "stress_GPa": [-4.7, -2.29, 0.0, 2.16, 4.2], "volume_change_per_unit_strain": 0.99, "lowest_form": {"plane": ["(1 0 0)", "(1 0 0)", null, "(0 1 0)", "(0 1 0)"], "mean_distance_from_Al_to_its_4_nearest_O_Å": [1.815, 1.82, 1.826, 1.825, 1.825], "mean_distance_from_an_empty_site_of_Y_to_its_neighbours_Å": [2.638, 2.656, 2.675, 2.7, 2.725]}, "saddle": {"plane": ["(0 0 1)", "(0 0 1)", null, "(1 0 0)", "(1 0 0)"], "mean_distance_from_Al_to_its_3_nearest_O_Å": [1.81, 1.808, 1.8, 1.807, 1.807], "mean_distance_from_an_empty_site_of_Y_to_its_neighbours_less_any_that_has_left_its_site_Å": [2.548, 2.559, 2.584, 2.603, 2.616]}, "barrier_eV": [2.201, 2.224, 2.24, 2.176, 2.107]}, "uniaxial_stress_along_[1 1 0]_unless_another_is_named": {"strain_%": [-1.0, 0.0, 1.0], "stress_GPa": [-1.81, 0.0, 1.76], "volume_change_per_unit_strain": 0.4, "lowest_form": {"direction": ["[1 -1 0]", null, "[1 0 1]"], "mean_distance_from_Al_to_its_4_nearest_O_Å": [1.822, 1.826, 1.824], "mean_distance_from_an_empty_site_of_Y_to_its_neighbours_Å": [2.67, 2.675, 2.685]}, "saddle": {"direction": ["[1 -1 0]", null, "[0 1 1]"], "mean_distance_from_Al_to_its_3_nearest_O_Å": [1.799, 1.8, 1.805], "mean_distance_from_an_empty_site_of_Y_to_its_neighbours_less_any_that_has_left_its_site_Å": [2.575, 2.584, 2.588]}, "barrier_eV": [2.209, 2.24, 2.281]}}, "run_times": ["r²SCAN relaxation and search for lower states of the perfect supercell, in our DFT code (160 atoms): 117 s on 16 vCPUs (AMD EPYC).", "r²SCAN relaxation and search for lower states, in our DFT code (159 atoms): 250 s on 16 vCPUs (Intel Xeon).", "r²SCAN relaxations and searches for lower states under strain of the perfect supercell, in our DFT code, 7 runs (160 atoms): 205 to 550 s each on 16 vCPUs (AMD EPYC).", "r²SCAN relaxations and searches for lower states under strain, in our DFT code (159 atoms): 1,667 s on 16 vCPUs (Intel Xeon).", "r²SCAN saddle search and search for lower states, in our DFT code (159 atoms): 3,038 s on 16 vCPUs (Intel Xeon).", "r²SCAN saddle searches and searches for lower states under strain, in our DFT code (159 atoms): 6,374 s on 16 vCPUs (AMD EPYC 9755).", "HSE06 relaxation and search for lower states of the perfect supercell, in our DFT code (160 atoms): 39 s on one H200.", "HSE06 relaxation and search for lower states, in our DFT code (159 atoms): 1,220 s on 16 vCPUs (AMD EPYC).", "HSE06 saddle search and search for lower states, in our DFT code (159 atoms): 3,465 s on 16 vCPUs (Intel Xeon).", "PBEsol relaxation and search for lower states of the perfect supercell, in our DFT code (160 atoms): 136 s on 8 vCPUs (AMD EPYC).", "PBEsol relaxation and search for lower states, in our DFT code (159 atoms): 497 s on 8 vCPUs (Intel Xeon).", "PBEsol saddle search and search for lower states, in our DFT code (159 atoms): 223 s on 8 vCPUs (AMD EPYC)."]}